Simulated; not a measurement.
{"formula": "BiMg2O2(PO4)", "space_group": "Pnma", "property": "point defect", "of": {"defect": "Sn on Bi's site"}, "method": {"name": "HSE06 supercell at one k-point, with the atoms held where r²SCAN left them after a search in PBEsol, and corrected for its size", "program": "VASP 6.6.1, with our DFT code for the band gap and the permittivities, and pydefect 0.10.1 for the correction"}, "notes": ["Charges from +1 to −1 were calculated, in a supercell of 80 atoms whose images lie 9.4 Å apart. There, at one mean-value k-point, away from Γ, VASP relaxed eight defect structures with PBEsol, and then, with r²SCAN, the best at each charge that the defect held. A relaxation stops, often at its first step in the second functional, once it is predicted to gain under 4 meV more in the first or 8 meV in the second, and that gain is counted. One that runs out of steps may have up to 50 meV left. The size correction (after Kumagai and Oba) uses a static permittivity of 7.6 to 16.2 by axis.", "Only the nearest neighbours are listed, so longer bonds may be left out.", "In such a compound of Bi, HSE06's gap may be too wide as well as too narrow, and the levels' depths err with it.", "The remaining notes are on the crystal's structure and ground state.", "With spin–orbit coupling a gap in r²SCAN is usually too narrow, so it needn't be nearer the real one than the gap without."], "caution": "The crystal's structure or ground state is in some doubt; see the notes after the results.", "values": {"host_band_gap_eV": 5.08, "stable_charges": [1, 0, -1], "transition_levels": [{"charges": "+1/0", "above_valence_band_eV": 1.79, "below_conduction_band_eV": 3.29}, {"charges": "0/-1", "above_valence_band_eV": 2.56, "below_conduction_band_eV": 2.52}]}, "structure": {"cell": {"a": 11.901, "b": 5.286, "c": 7.808}, "sites": [["Bi", "4c", 0.0971, 0.25, 0.0088], ["Mg", "4c", 0.4011, 0.25, 0.1906], ["Mg", "4c", 0.4058, 0.25, 0.7984], ["P", "4c", 0.1983, 0.25, 0.4823], ["O", "4c", 0.2551, 0.25, 0.3068], ["O", "4c", 0.284, 0.25, 0.6274], ["O", "8d", 0.0045, 0.5019, 0.8281], ["O", "8d", 0.1245, 0.0077, 0.4946]], "relaxed_in": "r²SCAN", "starting_structure": "a calculated one from the Materials Project"}, "ground_state": {"method": "r²SCAN", "program": "our DFT code", "energy_above_hull_meV_per_atom": 0, "magnetic_order": "none"}, "notes_on_the_results": {"notes": ["VASP then ran HSE06 on three of the defect's structures and on the perfect cell, with the atoms held. Those are the states that were stable in r²SCAN or might become so, and the hybrid hasn't tested any other charge. The valence-band top is the perfect cell's highest level, moved by r²SCAN's step from its k-point to the true top, and the gap of 5.1 eV is HSE06's by our DFT code. These values leave out spin–orbit coupling, which narrows the ground state's gap by 0.45 eV.", "As the Fermi level rises through the gap, the defect's charge goes from +1 to 0, then −1. (+1/0) lies 1.79 eV above the valence-band top and 3.29 eV below the conduction-band bottom. (0/−1) lies 2.56 eV above the valence-band top and 2.52 eV below the conduction-band bottom.", "Counting from the valence-band top, the study from r²SCAN's energies, in the same gap, has (+1/0) at 1.68 eV; (0/−1) at 2.48 eV.", "At a charge of −1, it has 4 O at 2.23 Å, where Bi had 4 O at 2.19 to 2.23 Å. At a charge of 0, with one unpaired electron and 54% of the atoms' spin on one Sn, it has 4 O at 2.10 Å, where Bi had 4 O at 2.19 to 2.23 Å. At a charge of +1, it has 5 O at 2.00 to 2.41 Å, where Bi had 4 O at 2.19 to 2.23 Å, and lies 0.4 Å off the site.", "The remaining notes are on the crystal's structure and ground state.", "The ground state's band edges weren't searched for again with spin–orbit coupling, so its gap with that may be too wide.", "Without spin–orbit coupling, a wide gap in r²SCAN of an oxide of Bi is typically within about 10% of the measured edge of absorption."], "on_the_method": {"known_error": "Twenty donors' levels were 0.13 eV from measured ones on average, but the eight deeper than 0.1 eV were 0.3 off and the worst 1.2."}}, "run_times": {"this_property": ["Our DFT code, r²SCAN single point (40 atoms, 24 k-points): 18 s on 4 vCPUs (AMD EPYC).", "Our DFT code, HSE06 single point with band energies (40 atoms, 18 k-points, bands at 3 k-points): 3.0 min on 16 vCPUs (AMD EPYC).", "Our DFT code, r²SCAN single point with band energies (40 atoms, 54 k-points, bands at 4 k-points): 22 s on 16 vCPUs (Intel Xeon).", "Our DFT code, r²SCAN DFPT Γ-point phonons, permittivity and Born charges with their ground state (40 atoms, 24 k-points, further k-points of its own for the field's response): 3.3 min on 16 vCPUs (AMD EPYC).", "pydefect, finite-size charge corrections, 9 runs: 2 to 3 s each on 4 vCPUs, summing to 21 s.", "Its runs, timed or not, include those on the perfect crystal, and the semilocal search for the defect's structures."]}}